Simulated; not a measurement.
{"film": "amorphous In–Zn oxide (In:Zn = 1:3)", "defect": "one H in an oxygen vacancy", "method": "Plane-wave PAW DFT in VASP 6.6.1, with the potentials In_d, Ga_d_GW, Zn, O and H, at 450 eV, in a periodic amorphous cell of about 72 metal atoms, made self-consistent at the one k-point (¼, ¼, ¼). Each run begins with a rough one in PBEsol, which in a charged cell gives a BRMIX warning, as it starts from neutral atoms. Every run is a single point at a structure that r²SCAN relaxed in our DFT code, in a cell that a learned potential had quenched. A defect's structure is a minimum from a search about one site. It needn't be the lowest there, nor its charge the stable one. The cell has one defect for about 100 O, and a uniform background cancels any charge. Its O are matched to the perfect film's by the least movement, which also names any vacant site, and a distance from the defect is from the nearest of that site and its H. r²SCAN and LAK are meta-GGAs, and HSE06 is a screened hybrid. A shift is a core electron's binding energy, as XPS sees it, less its element's mean in the perfect cell. An initial-state shift has no hole, and is that of the depth of r²SCAN's 1s level, for the metals too. A shift with the hole comes from the cost in total energy of taking an electron from one atom's O 1s, In 3d, Ga 2p or Zn 2p shell and out of the cell, while the valence electrons relax, without spin, and the atoms and the other core electrons are held. That cost less the 1s level's depth is set against its mean over eight O, or two atoms of that metal, drawn at random from the perfect cell, and the difference is added to the initial-state shift. A defect's cell is aligned with the perfect one on the levels of the half of the atoms that lie furthest from the defect. The atoms described are any hydroxyl's O, the nearest metal to any H on metal and, where electrons are trapped, the nearby metal or pair of metals whose spheres gain most s electrons in r²SCAN. Beside an H, those must also match the metals that hold the electrons in our DFT code. If that leaves no O or no metal, the most changed one is added, which is that within 4 Å whose 1s level the defect moves most, up or down. In, Ga and Zn count as bonded to O within 2.65, 2.35 and 2.5 Å, and to H within 2.45, 2.2 and 2.25, and H to O within 1.3.", "film's_making": "The film is modelled by 7 cubic, periodic and stoichiometric cells of 153 atoms, with no surface and no hydrogen of their own. A learned potential cooled each from a melt, at 30 K/ps from 1,900 to 700 K, at no pressure. Most compositions were cooled more slowly, but those like this one then tend to crystallise. 3 more of this film's cells were dropped for beginning to crystallise. r²SCAN relaxed the cells to zero pressure, though a cube keeps a shear stress of about 1 GPa, and aged them: it put a vacancy (neutral, and +2) or a proton at each O, or a hydride beside each metal atom, relaxed, undid that and relaxed again, and kept any form that was over 0.04 eV lower with no O–O or metal–metal bond. A wider search can still find lower ones. A sputtered or ALD film isn't made so, and its structure may differ.", "known_errors": "An initial-state shift can have the wrong sign beside a defect: in our first 450 or so defects, r²SCAN's hole added 0.4 to 1.0 eV at a hydroxyl, and took 0.3 to 1.0 eV from a metal with trapped electrons, 0.2 ± 0.1 from a hydride's metal and 0.1 ± 0.2 from an O beside a vacancy. Beside a charged defect that was alone, with no free carriers, the shifts would be roughly 0.2 eV higher for each positive charge and lower for each negative one, which can be 100% of them, and that isn't added. The few drawn atoms leave the zero of the shifts with a hole unsure by about 0.04 eV, or 8% of a shift of 0.5 eV. In five defects' cells, a cutoff of 600 eV or four k-points moved r²SCAN's shifts by at most 0.01 eV, or 2% of their mean size. Between gases, such shifts were within about 5% of those of PySCF with all electrons, though each metal had only two or three gases. No larger cell was tried, and no second code has repeated a film.", "lab_check": "Against hydroxyls' measured O 1s shifts in eight crystalline hydroxides and oxyhydroxides, r²SCAN's were 14% (0.16 eV) off on average, mostly too small, which passes our bar of 25%. LAK's and HSE06's were 12% off. In amorphous InGaZnO₄, ZnGa₂O₄ and ZnAl₂O₄, seven separations of O 1s from a metal's line, less the same in that metal's own oxide, were 92% (0.23 eV) off in r²SCAN, which misses that bar, though the sources themselves scatter by 0.1 to 0.3 eV. The shifts of metal–metal bonds in GaSe and InSe had the right sign and were 33% too small, but are too few for a test. No shift at a vacancy or a hydride was checked.", "series": "XPS shifts: single H atoms in oxygen vacancies in amorphous In–Zn oxide (In:Zn = 1:3)", "cell": {"name": "cell 5, site 138, from a later search", "atoms_with_no_defect": "In18 Zn54 O81", "side_Å": 12.4, "film's_density_g/cm³": 6.03}, "charge": "−1", "hydrogen_is": "H on metal", "metals_about_the_vacant_site_in_the_perfect_film": "In3Zn", "atoms_within_4_Å_of_the_defect_or_described_below,_by_their_numbers_in_this_cell,_xyz_in_Å": "the vacant site: 0.72 1.34 -0.93; H 152: 0.00 0.00 0.00; In 1: -0.76 1.04 -1.53; Zn 55: 1.59 -0.36 0.35; In 10: 1.70 2.00 -2.57; O 147: 1.76 1.64 0.89; O 116: -0.76 -2.23 0.50; O 101: 1.01 -1.21 -2.19; In 12: 0.60 3.36 0.86; Zn 31: -0.59 -1.38 2.31; O 139: -2.65 0.31 -0.69; O 148: 1.27 -0.81 2.36; Zn 69: 0.16 -2.64 -1.27; Zn 34: -2.55 -1.51 0.18; O 91: -1.33 2.40 1.19; O 142: 3.37 2.97 -1.65; O 73: 0.50 3.60 -3.37; Zn 57: -2.95 1.09 1.19; O 74: 3.39 0.53 -2.91; Zn 64: 1.71 1.05 2.82; O 123: -1.44 -0.11 -3.22; O 85: 3.27 -1.19 -0.23; O 109: -2.25 2.87 -1.96; In 6: 3.66 2.56 0.75; O 104: -0.41 4.70 -0.32; In 16: 0.46 -0.72 -4.17; O 105: -3.29 -0.81 1.90; O 77: 2.57 4.40 0.68; O 106: 1.30 1.17 -4.81; Zn 70: -2.40 -1.72 -2.69; In 8: 3.07 -1.49 -2.49", "about_this_form": ["A wider search in r²SCAN has since found a lower form at this site and charge.", "In r²SCAN this form's highest filled level lies over the conduction edge or within 0.3 eV of it, so in a larger cell the band may take its electrons.", "Its H is bonded as at charge +1, and metals nearby trap the two further electrons. Except in Ga-rich films with no In, such forms nearly always lie over their site's form at +1 in HSE06, even with the Fermi level at the conduction edge."], "atoms": [{"line": "O 1s of atom 73", "is": "the most changed O within 4 Å", "neighbours_(and_how_many_O_each_metal_has)": "Zn at 1.91 Å (4 O), Zn at 1.93 Å (4 O), In at 2.15 Å (4 O)", "from_the_defect_Å": 3.33, "in_the_perfect_film": "Zn at 1.94 Å (4 O), Zn at 1.99 Å (4 O), In at 2.22 Å (5 O), In at 2.24 Å (5 O)", "moved_from_there_Å": 0.9, "initial-state_shift_in_r²SCAN_eV": -1.15, "of_which_the_change_from_the_perfect_film_eV": -0.86, "shift_with_the_hole_eV": {"r²SCAN": -1.4, "LAK": -1.44, "HSE06": -1.48}}, {"line": "Zn 2p of atom 55", "is": "the nearest metal to an H on metal", "neighbours": "O at 1.96, 2.07 and 2.09 Å; H at 1.67 Å; nearest metal Zn at 2.84 Å", "from_the_defect_Å": 1.67, "in_the_perfect_film": "O at 1.95, 1.98, 2.15 and 2.18 Å; nearest metal Zn at 2.98 Å", "moved_from_there_Å": 0.28, "initial-state_shift_in_r²SCAN_eV": 0.25, "of_which_the_change_from_the_perfect_film_eV": 0.05, "shift_with_the_hole_eV": {"r²SCAN": -0.03, "LAK": -0.06, "HSE06": -0.05}}, {"line": "In 3d of atom 1", "is": "a metal with a share of the trapped electrons", "neighbours": "O at 2.16, 2.19 and 2.40 Å; H at 2.00 Å; nearest metal In at 2.84 Å", "from_the_defect_Å": 1.63, "in_the_perfect_film": "O at 2.08, 2.08, 2.14, 2.17 and 2.24 Å; nearest metal In at 3.06 Å", "moved_from_there_Å": 0.62, "s_electrons_gained_in_r²SCAN": 0.12, "initial-state_shift_in_r²SCAN_eV": 0.18, "of_which_the_change_from_the_perfect_film_eV": 0.2, "shift_with_the_hole_eV": {"r²SCAN": -0.52, "LAK": -0.55, "HSE06": -0.59}}, {"line": "In 3d of atom 10", "is": "a metal with a share of the trapped electrons", "neighbours": "O at 2.14, 2.15, 2.26 and 2.42 Å; nearest metal In at 2.84 Å", "from_the_defect_Å": 2.02, "in_the_perfect_film": "O at 2.08, 2.11, 2.13, 2.19 and 2.22 Å; nearest metal In at 3.06 Å", "moved_from_there_Å": 0.34, "s_electrons_gained_in_r²SCAN": 0.11, "initial-state_shift_in_r²SCAN_eV": 0.04, "of_which_the_change_from_the_perfect_film_eV": -0.02, "shift_with_the_hole_eV": {"r²SCAN": -0.56, "LAK": -0.59, "HSE06": -0.63}}], "other_atoms_within_4_Å": {"columns": "the atom (and its neighbours), its distance from the defect in Å, its initial-state shift in r²SCAN, and the change in that from the perfect film, in eV", "rows": ["O 147 (In2Zn2) 2.12 -0.02 0.22", "O 116 (InZn3) 2.41 -0.31 -0.20", "O 101 (In2Zn) 2.70 -0.62 -0.17", "In 12 (5 O, was 6 O) 2.70 0.00 0.01", "Zn 31 (4 O) 2.75 -0.17 0.01", "O 139 (In2Zn2) 2.75 -0.06 -0.11", "O 148 (Zn4) 2.80 -0.20 0.04", "Zn 69 (4 O) 2.93 -0.15 -0.02", "Zn 34 (4 O) 2.97 -0.10 -0.03", "O 91 (In2Zn2) 2.99 -0.11 -0.07", "O 142 (In3Zn, was In2Zn2) 3.19 -0.31 -0.27", "Zn 57 (5 O) 3.37 -0.14 0.05", "O 74 (In3) 3.41 -0.65 -0.12", "Zn 64 (4 O) 3.46 -0.01 0.12", "O 123 (In2Zn2) 3.47 -0.43 -0.27", "O 85 (InZn3) 3.48 -0.27 -0.07", "O 109 (In3Zn) 3.50 -0.15 -0.24", "In 6 (6 O, was 5 O) 3.59 -0.21 -0.10", "O 104 (In2Zn) 3.59 -0.37 -0.09", "In 16 (5 O) 3.85 -0.21 -0.08", "O 105 (Zn4) 3.88 -0.23 -0.05", "O 77 (In2Zn2) 3.92 -0.11 -0.27", "O 106 (In2Zn2) 3.93 -0.12 -0.29", "Zn 70 (4 O) 3.99 -0.10 -0.09", "In 8 (6 O) 3.99 -0.52 0.05"]}, "initial-state_shifts_in_r²SCAN_of_the_cell's_80_O": {"mean_change_from_the_perfect_film_of_the_16_within_4_Å_eV": -0.18, "greatest_eV": {"here": 0.89, "at_the_same_sites_in_the_perfect_film": 0.92}, "number_over_+0.8_eV": {"here": 1, "at_the_same_sites_in_the_perfect_film": 1}}, "rough_addition_to_the_shifts_beside_the_defect_if_it_were_alone,_with_no_background_or_free_carriers,_as_a_point_charge_in_the_film's_calculated_static_permittivity_eV": -0.2, "mean_seconds_for_one_hole_on_16_vCPUs,_with_the_last_two_starting_from_r²SCAN's_orbitals": {"the start in PBEsol": 181, "r²SCAN": 306, "LAK": 434, "HSE06": 1990}, "run_times": ["r²SCAN ground state, with core levels and field gradients, in VASP, 2 runs (153 atoms): 439 to 571 s each on 16 vCPUs (AMD EPYC, Intel Xeon).", "single points with a core hole in r²SCAN, then LAK, then HSE06, in VASP, 4 runs (153 atoms): 2,617 to 3,273 s each on 16 vCPUs (AMD EPYC, Intel Xeon).", "LAK ground state, with core levels and field gradients, in VASP (153 atoms): 390 s on 16 vCPUs (Intel Xeon).", "HSE06 ground state, with core levels and field gradients, in VASP (153 atoms): 2,482 s on 16 vCPUs (AMD EPYC)."]}